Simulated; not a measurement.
{"formula": "WC", "space_group": "P-6m2", "property": "electron–phonon coupling and superconductivity", "method": {"name": "Harmonic phonons and their coupling to the electrons by linear response in PBEsol, with spin–orbit coupling, and then the isotropic Eliashberg equations, with an assumed μ* of 0.13, the conventional value (arXiv:cond-mat/9604124), which we take at the phonons' root mean square energy", "program": "dft", "known_error": "In our tests on 11 heavy superconductors it gave 0.4 to 3.4 times the measured transition temperatures, and typically 0.8 times."}, "notes": ["The mesh of phonons stands for a supercell 12 Å wide. The electrons' smearing of 0.4 eV, with which the phonons were calculated, can hide a weak charge-density wave.", "A transition temperature of zero means that none was found down to 0.1 K.", "It's in PBEsol since the DFT code's linear response in r²SCAN doesn't take spin–orbit coupling."], "caution": "Some of these results are doubtful; see the notes after them.", "structure": {"cell": {"a": 2.912, "c": 2.836}, "sites": [["W", "1a", 0, 0, 0], ["C", "1d", "1/3", "2/3", 0.5]], "relaxed_in": "r²SCAN", "starting_structure": "a measured one from the Crystallography Open Database"}, "values": {"electron_phonon_coupling_lambda": 0.15, "lambda_by_the_element_that_moves": {"W": 0.07, "C": 0.08}, "three_lowest_branches_share_of_lambda_percent": 45, "most_strongly_coupled_share_of_the_zone_that_gives_half_of_lambda_percent": 19, "superconducting_temperature_K": 0.0, "superconducting_temperature_at_other_mu_star_K": {"0.10": 0, "0.16": 0}, "superconducting_temperature_anisotropic_K": 0.0, "sommerfeld_coefficient_with_phonon_enhancement_mJ_per_K2_per_mol_of_formula_units": 0.83, "states_of_both_spins_at_fermi_level_per_eV_per_atom": 0.15, "plasma_energy_eV": 3.0, "root_mean_square_fermi_speed_1e6_m_per_s": 0.49, "coupling_weighted_logarithmic_mean_phonon_energy_meV": 42, "coupling_weighted_root_mean_square_phonon_energy_meV": 59, "lambda_times_mean_square_phonon_energy_meV2": 530, "phonon_energy_below_which_half_of_lambda_lies_meV": 67, "highest_phonon_energy_meV": 94}, "measured": ["Measured: Sommerfeld coefficient 0.395 mJ/(K²·mol of atoms).", "Measured on WC (cubic, Fm-3m): superconducting temperature 10 K (rapidly cooled from melt).", "Measured on WC (fcc, Fm-3m): superconducting temperature 10 K."], "ground_state": {"method": "r²SCAN", "program": "dft", "energy_above_hull_meV_per_atom": 0, "magnetic_order": "none"}, "notes_on_the_results": {"notes": ["The values aren't for the structure given, but for the one to which it relaxes again in PBEsol without spin–orbit coupling, where its volume is 1.2% smaller.", "With an eighth of the points on the mesh for the Fermi surface, λ comes out 9% lower. That is usually mostly the coarser mesh's own error, and no error bar. The full mesh's density of states is within 3% of the converged one. The phonons' own mesh wasn't refined. The phonons were calculated directly at only some of the wavevectors that would double the primitive cell, so an instability there could be missed. They are only interpolated at q = (0, 0, 0.5) and q = (0.5, 0, 0.5) in the reciprocal axes of the cell that is given."]}, "run_times": {"this_property": ["PBEsol single point (2 atoms, 8×8×8 k-mesh): 1 s on 4 vCPUs (Intel Xeon).", "PBEsol relaxation, 2 runs (2 atoms): 8 s (5,202 k-points, 5 steps) and 10 s (23×23×23 k-mesh, 4 steps) on 4 vCPUs (AMD EPYC).", "PBEsol+SOC DFPT electron–phonon coupling with its ground state, Boltzmann resistivity and Eliashberg equations (2 atoms, 2,160 k-points, 80-point q-mesh, 80,000-point fine k- and q-mesh): 14 min on 60 vCPUs (Intel Xeon).", "Together these used 14 vCPU-hours."]}}